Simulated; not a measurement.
{"formula": "Y6RhTe2", "space_group": "P-62m", "property": "plasma frequency and Fermi velocity", "method": {"name": "r²SCAN+rVV10", "program": "The DFT code and BoltzTraP2 26.3.1", "known_error": "In our tests on 28 metals, its plasma frequencies missed the measured ones by 13% in the median and were mostly too high, most of all in the magnets Fe and FeSn, at 1.7 and 2.6 times the measured."}, "notes": ["BoltzTraP2 interpolated the bands from 192 irreducible k-points. The sums over the Fermi surface are at 300 K, without spin–orbit coupling. The plasma frequency is Drude's, unscreened. All electrons are taken to have one mean free path λ, which isn't calculated. Correlations that make electrons heavier are left out.", "These are the figures of the magnetic order that is given, and can change much with that order."], "caution": "The crystal's structure or ground state is in some doubt; see the notes after the results.", "structure": {"cell": {"a": 8.331, "c": 3.993}, "sites": [["Y", "3f", 0.399, 0, 0], ["Y", "3g", 0.759, 0, 0.5], ["Rh", "1a", 0, 0, 0], ["Te", "2d", "1/3", "2/3", 0.5]], "relaxed_in": "r²SCAN+rVV10", "starting_structure": "a calculated one from the Alexandria database"}, "values": {"plasma_frequency_eV": 1.89, "rms_fermi_velocity_1e5_m_per_s": 2.29, "resistivity_times_mean_free_path_1e-16_ohm_m2": 34.2, "lowest_plasma_frequency_eV": 1.43, "highest_plasma_frequency_eV": 2.58, "resistivity_times_mean_free_path_along_best_axis_1e-16_ohm_m2": 19.9, "resistivity_times_mean_free_path_along_worst_axis_1e-16_ohm_m2": 53.6, "spin_polarisation_of_current_percent": 5}, "ground_state": {"method": "r²SCAN+rVV10", "program": "dft", "energy_above_hull_meV_per_atom": 16, "magnetic_order": "ferromagnetic", "kind_of_order_is_decided_in_this_method": false}, "notes_on_the_results": {"notes": ["The plasma frequency is 1.43 eV in the ab plane and 2.58 along c, with a root mean square of 1.89.", "The resistivity times λ is 53.6 × 10⁻¹⁶ Ω m² in the ab plane and 19.9 along c, with a harmonic mean of 34.2.", "The mean plasma frequency is 1.37 eV for the majority spin and 1.31 eV for the minority spin, which add in squares. In these sums the two spins have 0.31 and 0.39 states per eV and atom, with root-mean-square velocities of 2.48 and 2.12 × 10⁵ m/s. With one relaxation time, the current's spin polarisation is 5%, in favour of the majority spin.", "The remaining notes are on the crystal's structure and ground state.", "Another structure of this formula, one from the Materials Project in space group Pnma, lies 12 meV per atom below the crystal.", "The magnetic order is undecided, since the lowest states are too close to rank with confidence. DFT often gives a metal weak moments that the real one lacks, so this one's may not be real."]}, "run_times": {"this_property": ["r²SCAN+rVV10 single point with band energies, 5 runs (9 atoms, 468 k-points, spin-polarised): from 28 s (bands at 192 k-points) to 61 s (bands at 320 k-points) on 16 vCPUs (AMD EPYC), summing to 3.2 min.", "BoltzTraP2, band interpolation and Boltzmann transport, 3 runs (9 atoms, 15 bands): from 4 s (49 irreducible k-points) to 6 s (192 irreducible k-points) on 4 vCPUs (AMD EPYC), summing to 14 s.", "Together these used 52 vCPU-minutes."]}}